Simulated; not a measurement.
{"formula": "Ba5Pt2O9", "space_group": "P321", "property": "point defect", "of": {"defect": "O vacancy", "site": ["O", "6g", 0.1764, 0.4938, 0.4664]}, "method": {"name": "HSE06 supercell at one k-point, with the atoms held where r²SCAN left them after a search in PBEsol, and corrected for its size", "program": "VASP 6.6.1, with our DFT code for the band gap and the permittivities, and pydefect 0.10.1 for the correction", "known_error": "Seven anion vacancies' levels were 0.5 eV from measured ones on average."}, "notes": ["The remaining notes are on the crystal's structure and ground state.", "In our tests on compounds of Rh, Ir, Pd, Pt or Au with oxygen or a halogen, the gap in r²SCAN was typically 30 to 50% narrower than HSE06's, which may itself be too wide.", "With spin–orbit coupling a gap in r²SCAN is usually too narrow, so it needn't be nearer the real one than the gap without."], "caution": "Some of these results are doubtful; see the notes after them.", "structure": {"cell": {"a": 10.188, "c": 8.926}, "sites": [["Ba", "1a", 0, 0, 0], ["Ba", "2d", "1/3", "2/3", 0.2466], ["Ba", "3e", 0.6339, 0, 0], ["Ba", "3f", 0.6697, 0, 0.5], ["Ba", "6g", 0.0313, 0.3347, 0.7361], ["Pt", "2c", 0, 0, 0.3458], ["Pt", "2d", "1/3", "2/3", 0.5912], ["Pt", "2d", "1/3", "2/3", 0.9001], ["O", "3f", 0.1484, 0, 0.5], ["O", "6g", 0.0069, 0.8329, 0.2215], ["O", "6g", 0.1718, 0.6497, 0.7458], ["O", "6g", 0.1754, 0.4897, 0.0251], ["O", "6g", 0.1764, 0.4938, 0.4664]], "relaxed_in": "r²SCAN", "starting_structure": "a calculated one from the Materials Project"}, "values": {"stable_charges": null, "transition_levels": null}, "ground_state": {"method": "r²SCAN", "program": "our DFT code", "energy_above_hull_meV_per_atom": 0, "magnetic_order": "none"}, "notes_on_the_results": {"notes": ["Charges from +2 to 0 were calculated, in a supercell of 96 atoms whose images lie 10.2 Å apart. There, at one mean-value k-point, away from Γ, VASP relaxed six defect structures with PBEsol, and then, with r²SCAN, the best at each charge that the defect held. A relaxation stops, often at its first step in the second functional, once it is predicted to gain under 4 meV more in the first or 8 meV in the second, and that gain is counted. One that runs out of steps may have up to 50 meV left. The size correction (after Kumagai and Oba) uses a static permittivity of 16.1 to 19.2 by axis. Of three sites it is on the one that is lowest at a charge of +2, by 0.14 and 0.29 eV in PBEsol. Its other charges were started only there, and on another site its levels may differ. Of the five sites that O has, only three were calculated.", "VASP then ran HSE06 on three of the defect's structures and on the perfect cell, with the atoms held. Those are the states that were stable in r²SCAN or might become so, and the hybrid hasn't tested any other charge. The valence-band top is the perfect cell's highest level, moved by r²SCAN's step from its k-point to the true top, and the gap of 3.7 eV is HSE06's by our DFT code. These values leave out spin–orbit coupling, which narrows the ground state's gap by 0.12 eV.", "Its levels in HSE06 aren't settled, since not every run finished soundly.", "Counting from the valence-band top, the study from r²SCAN's energies, in the same gap, has (+1/0) at 1.00 eV.", "These further numbers aren't settled. By HSE06's own states, at +1 and 0, (+1/0) lies 0.77 eV above the valence-band top.", "The remaining notes are on the crystal's structure and ground state.", "The ground state's band edges weren't searched for again with spin–orbit coupling, so its gap with that may be too wide."]}, "run_times": {"this_property": ["Our DFT code, r²SCAN single point (48 atoms, 18 k-points): 55 s on 4 vCPUs (AMD EPYC).", "Our DFT code, HSE06 single point with band energies (48 atoms, 18 k-points, bands at 1 k-point): 6.2 min on 32 vCPUs (AMD EPYC).", "Our DFT code, r²SCAN single point with band energies (48 atoms, 36 k-points, bands at 4 k-points): 20 s on 16 vCPUs (AMD EPYC).", "Our DFT code, r²SCAN DFPT Γ-point phonons, permittivity and Born charges with their ground state (48 atoms, 3×3×3 k-mesh, further k-points of its own for the field's response): 7.3 min on 16 vCPUs (AMD EPYC).", "pydefect, finite-size charge corrections, 8 runs: 2 to 3 s each on 4 vCPUs (AMD EPYC), summing to 20 s.", "Its runs, timed or not, include those on the perfect crystal, and the semilocal search for the defect's structures."]}}